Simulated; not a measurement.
{"formula": "HgIn2S4", "space_group": "Fd-3m", "property": "an insulator's optical gap, which is its quasiparticle gap less the exciton's binding", "method": {"name": "G₀W₀ with the Wannier–Mott model, starting from the crystal as relaxed in r²SCAN", "program": "dft", "as_run": ["Optical gap by G₀W₀, with the Wannier–Mott model in place of the Bethe–Salpeter equation, in the DFT code, from r²SCAN's states on its structure from r²SCAN. Spin–orbit coupling, phonons and the ions' screening are left out."], "by_quantity": ["optical gap: G₀W₀ and the Wannier–Mott model, for the lowest exciton, which may be dark or indirect; estimated for the indirect exciton, with the direct one at 1.72 eV, and with the binding by the Wannier–Mott model"], "in_general": "The lowest singlet exciton's binding energy is taken off G₀W₀'s gap from r²SCAN, which copper can make 1 eV too low. Spin–orbit coupling, phonons and the ions' screening are left out. The result missed 45 measured optical gaps above 3 eV by 0.4 eV on average, against HSE06's 0.8. It was 0.3 eV too high in d⁰ and f⁰ oxides under 5 eV, probably partly because our basis is incomplete, and averaged 0.3 too low above 5 eV. The DFT code calculates the quasiparticle levels and solves the equation. Our own scripts extrapolate both in k-points and basis, subtract the binding from the gap, and use the Wannier–Mott formula for an exciton that is too wide.", "caveats": ["No parameter was fitted to measurement, but r²SCAN is G₀W₀'s usual start here because it came nearest to measured gaps in tests, which may have included this crystal."]}, "notes": ["Optical gap by G₀W₀, with the Wannier–Mott model in place of the Bethe–Salpeter equation, in the DFT code, from r²SCAN's states on its structure from r²SCAN. Spin–orbit coupling, phonons and the ions' screening are left out."], "structure": {"origin_choice": 2, "cell": {"a": 10.943}, "sites": [["Hg", "8a", 0.125, 0.125, 0.125], ["In", "16d", 0.5, 0.5, 0.5], ["S", "32e", 0.2601, 0.2601, 0.2601]], "relaxed_in": "r²SCAN", "starting_structure": "a measured one from the Crystallography Open Database"}, "values": {"optical_gap_by_G₀W₀_and_the_Wannier–Mott_model_in_eV": "1.47 (estimated for the indirect exciton, with the direct one at 1.72 eV, and with the binding by the Wannier–Mott model)", "energy_of_the_lowest_direct_exciton_by_G₀W₀_and_the_Wannier–Mott_model_in_eV": 1.72, "excess_of_the_least_direct_gap_over_the_band_gap_by_G₀W₀_before_the_exciton_in_eV": 0.26, "binding_energy_of_the_exciton_that_the_optical_gap_counts_in_eV": "0.02 (by the Wannier–Mott model)", "band_gap_by_G₀W₀_before_the_exciton_in_eV": 1.49, "is_found_to_have_a_dark_or_weak_lowest_exciton_with_no_bright_line_within_0.4_eV_(counted_as_no_if_its_brightness_isn't_calculated)": false}, "notes_on_the_results": {"notes": ["Band gap by G₀W₀: 1.49 eV, indirect, from a point near k = (0.56, 0.56, 0) to Γ. The least direct gap is 1.74 eV, at Γ. Here k is in the reciprocal axes of the conventional cell.", "The bands' curvature at r²SCAN's least direct gap suggests an exciton with a radius of 48 Å, too wide for the equation's k-meshes, so the equation wasn't tried. The Wannier–Mott model stands in, with r²SCAN's masses and an electronic permittivity of 7.71 by perturbation theory. It gives a binding energy of 0.02 eV. The exciton's brightness isn't calculated.", "Optical gap: 1.47 eV, with a numerical error of about 0.06 eV. That is an estimate of the indirect exciton's energy. Only the direct exciton is calculated, which lies at 1.72 eV, and the indirect one is taken to be bound as strongly. Light makes an indirect exciton only with a phonon, so absorption begins weakly.", "Spin–orbit coupling changes r²SCAN's gap by under 0.02 eV, which isn't included."], "on_the_method": {"caveats": ["The bands' curvature at r²SCAN's least direct gap suggests an exciton with a radius of 48 Å, too wide for the equation's k-meshes, so the equation wasn't tried. The Wannier–Mott model stands in, with r²SCAN's masses and an electronic permittivity of 7.71 by perturbation theory. It gives a binding energy of 0.02 eV.", "Optical gap: 1.47 eV, with a numerical error of about 0.06 eV. That is an estimate of the indirect exciton's energy."], "uncertainty_of_the_calculation": {"optical gap": "0.06 eV"}}}, "run_times": {"this_calculation": ["G₀W₀@r²SCAN quasiparticle energies with their ground state, 5 runs (14 atoms): from 14 s (1 k-point, 814 bands, 100 eV screening cutoff) to 46 s (3×3×3 k-mesh, 814 bands, 100 eV screening cutoff) on 4 vCPUs (Intel Xeon), summing to 2.6 min.", "G₀W₀@r²SCAN quasiparticle energies with their ground state, 2 runs (14 atoms): 27 s (1 k-point, 3,205 bands, 260 eV screening cutoff) and 31 s (4×4×4 k-mesh, 814 bands, 100 eV screening cutoff) on 16 vCPUs (Intel Xeon).", "r²SCAN single point with band energies, 3 runs (14 atoms, 4×4×4 k-mesh): from 12 s (bands at 4 k-points) to 12 s (bands at 2 k-points) on 4 vCPUs (Intel Xeon), summing to 36 s.", "r²SCAN single point with band energies (14 atoms, 5×5×5 k-mesh, bands at 53 k-points): 24 s on 16 vCPUs (AMD EPYC).", "r²SCAN DFPT permittivity and Born charges with their ground state (14 atoms, 5×5×5 k-mesh, 10×10×10 k-mesh for the field's response in a reduced basis): 4.5 min on 16 vCPUs (Intel Xeon).", "r²SCAN+SOC single point with band energies (14 atoms, 4×4×4 k-mesh, with a search for the band edges over many further k-points): 11 s on 16 vCPUs (AMD EPYC).", "Together these used 1.8 vCPU-hours."]}}